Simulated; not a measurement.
{"step": "Hf(NH3)Cl2* → HfCl2* + NH3*", "face": "HfN(100)", "about": "Part of a network of reactions for the thermal atomic layer deposition of HfN on itself. The slab was cut from the crystal at rev-vdW-DF2's lattice (a = 4.529 Å), and is 6.9 Å thick, with its lowest 50% of atoms held and Hf and N outermost. In rev-vdW-DF2 it had the lowest surface energy of 6 endings with the film's own formula, of 6 low-index faces that aren't polar, each in its smallest cell. In rev-vdW-DF2's tests of this slab with Cl, CO and an adatom, a finer k-mesh than the energies' moved an energy of adsorption by up to 0.02 eV (1.1%), a wider cell (where the site was the same) by 0.01 eV (0.6%), and more held layers by 0.07 eV (3.0%), where the percentages are of those energies' mean size. Its low work function can bring the program's warning of density in the vacuum, but 7.5 Å more vacuum moved the energies of NH₃, NH₂ and Br by at most 0.001 eV (0.1% of their binding). Vibrations are taken on a rigid slab, so by the reduced mass the stretch of a bond to one of its N, other than H's, can be a quarter or more too low.", "method": "Plane-wave PAW DFT in our DFT code. rev-vdW-DF2 made the structures and vibrations, from starts that learned potentials proposed, and r²SCAN+rVV10, optB88-vdW and RPBE are single points on those structures. optB88-vdW is close kin to rev-vdW-DF2, so their agreement shows little, and RPBE has no dispersion, so it binds large fragments too weakly. A star marks what is adsorbed. Each fragment is alone in its cell on a clean face, where a film that grows is crowded and rough. Energies are electronic, with no zero-point energy unless they say so. The slab is Hf40N40, with its lowest 40 atoms held, in a cell of 1.03 nm² by 25 Å, with a dipole correction. Its k-mesh is 2×2 shifted for structures and 3×3 for energies, which are extrapolated from a Gaussian smearing of 0.2 eV. Each energy had a search for lower electronic states. rev-vdW-DF2's also tested for a magnet, and the other methods have spin only where it found one. Wavenumbers are with the slab held still, so by the reduced mass the stretch of a bond to one of its atoms is too low, by up to about half where that atom is much the lighter. Reactants and products are each at their lowest found, and apart, from runs that aren't among those timed here. Atoms count as bonded within 1.22 times the sum of their covalent radii plus 0.1 Å, and hollows of different stacking aren't told apart.", "search": "The learned potential PET-MAD began 18 scans and 40 guesses with the bonds half made, and refined the lowest, which it also tried at 24 other places. Another learned potential climbed from 32 copies of the lowest tops. DFT tried 1 of the lowest paths, and a lower one may exist. Moves between sites and conformers are taken to be faster than the step. One calculator jumped between all these structures, which is the likely cause of any warning on its trajectory's energy.", "known_errors": ["Against 15 barriers of small molecules on Ru, Rh, Ir and NiAl, derived from measurements (three are those of functionals that match molecular beams, one of them RPBE), the mean absolute error was 0.41 eV (46% of the mean size) in rev-vdW-DF2, 0.50 (55%) in r²SCAN+rVV10, 0.35 (39%) in optB88-vdW and 0.16 (18%) in RPBE. On average rev-vdW-DF2 put the 7 from the gas 0.56 eV (77%) too low, the 5 splittings on the surface 0.29 eV (31%) too low and the 3 recombinations 0.28 eV (22%) too high. In rev-vdW-DF2, 29 differences between them of over 0.2 eV (0.87 on average) were 58% off, and 86% had the right sign. So rev-vdW-DF2 missed our pass mark (0.2 eV and 25%, with differences under 50% off and 85% right in sign). RPBE met it. Trends between faces are barely tested. No measured case had a halogen, a precursor or a large ligand, or was on Mo or a silicide.", "In all 26 whole reactions that were checked against tabulated enthalpies (of metal halides, carbonyls and RuO₄), all four methods put the way from the gaseous precursor to the film too far uphill, by a mean 1.6 to 1.9 eV a molecule (47% to 57% of the mean size). Their spread doesn't show this error, and how it's shared among the steps is unknown.", "A random 162 steps were searched again on PET-MAD alone, about three times as hard and from another seed. In rev-vdW-DF2 its top was over 0.1 eV lower (about 14% of a typical barrier) in 24, and that much higher in 11. Only 10 of the lower ones were converged saddles that lead to the products, and those were at most 0.5 eV lower.", "As a test of the program alone, VASP made r²SCAN+rVV10 single points on the same structures for 1099 steps of smaller fragments without spin. Its barriers differed from our DFT code's by a mean 0.004 eV (0.6% of their mean size), and by at most 0.03."], "outcome": "The top is a saddle that was converged on DFT's forces, with a negative curvature along its mode. DFT relaxations from its two sides gave the structures before and after it. Those could stop at 0.05 eV/Å, so either may be a shelf and no true minimum.", "top_above_the_reactants_eV": {"rev-vdW-DF2": 0.82, "r²SCAN+rVV10": 0.91, "optB88-vdW": 0.82, "RPBE": 0.88, "range": "0.09 eV, 10% of their mean size (0.09 eV without RPBE)"}, "reaction_energy_eV": {"rev-vdW-DF2": -0.02, "r²SCAN+rVV10": 0.01, "optB88-vdW": -0.03, "RPBE": 0.12, "range": "0.15 eV, of values near zero (0.04 eV without RPBE)", "signs": "too near zero to tell"}, "rates": {"about": "By transition-state theory, at kT/h over the highest in free energy of the top and the two sides, with no tunnelling, diffusion or count of equivalent paths. Where two fragments meet, a constant is per site, and is to be multiplied by both coverages. The adsorbate's atoms vibrate harmonically on a rigid slab, with imaginary modes and those under 50 cm⁻¹ raised to that, which understates the entropy of what is loosely bound.", "°C": [200, 300, 400], "forward": {"rev-vdW-DF2_zero_point_change_to_the_top_eV": -0.05, "rev-vdW-DF2_prefactor_over_the_top_at_300_°C_per_s": "5.3e+12", "log10_rate_constant_per_s": {"rev-vdW-DF2": [4.4, 5.9, 6.9], "r²SCAN+rVV10": [3.5, 5.1, 6.3], "optB88-vdW": [4.4, 5.9, 6.9], "RPBE": [3.8, 5.4, 6.5], "range": [0.9, 0.8, 0.6], "range_without_RPBE": [0.9, 0.8, 0.6]}}, "backward": {"rev-vdW-DF2_zero_point_change_to_the_top_eV": -0.04, "rev-vdW-DF2_prefactor_over_the_top_at_300_°C_per_s": "6.8e+12", "log10_rate_constant_per_s": {"rev-vdW-DF2": [4.2, 5.8, 6.8], "r²SCAN+rVV10": [3.6, 5.2, 6.4], "optB88-vdW": [4.1, 5.7, 6.8], "RPBE": [5.1, 6.5, 7.5], "range": [1.5, 1.3, 1.1], "range_without_RPBE": [0.6, 0.6, 0.4]}}}, "in_rev-vdW-DF2": {"apart": {"Hf(NH3)Cl2*": "Hf to 4 Hf and 1 N; Cl to 1 Hf (×2)", "HfCl2*": "Hf to 4 Hf and 1 N; Cl to 1 Hf (×2)", "NH3*": "N to 1 Hf"}, "along_the_path": {"before": {"eV_against_the_top_on_the_structures_mesh": -0.81, "parting_Hf1–N4_Å": 2.39, "bonded": "Hf to 4 Hf and 1 N; Cl to 1 Hf (×2)"}, "top": {"eV_against_the_top_on_the_structures_mesh": 0.0, "parting_Hf1–N4_Å": 2.88, "bonded": "Hf to 4 Hf and 1 N; Cl to 1 Hf (×2)"}, "after": {"eV_against_the_top_on_the_structures_mesh": -0.46, "parting_Hf1–N4_Å": 3.31, "bonded": "Hf to 4 Hf and 1 N; Cl to 1 Hf (×2); N to 1 Hf"}}, "at_the_top": {"bonds_to_the_slab_Å": {"Hf1–N(s)": [2.06], "Hf1–Hf(s)": [3.08, 3.1, 3.1, 3.1], "Cl2–Hf(s)": [2.68], "Cl3–Hf(s)": [2.68]}, "own_bonds_Å": {"Hf1–Cl2": 2.47, "Hf1–Cl3": 2.47, "N4–H5": 1.03, "N4–H6": 1.03, "N4–H7": 1.03}, "bader_charge_e": -0.27, "bader_charges_e": {"Hf1": 1.24, "Cl2": -0.74, "Cl3": -0.74, "N4": -1.1, "H5": 0.36, "H6": 0.35, "H7": 0.35}, "work_function_eV": {"clean": 2.87, "with_it": 2.94}, "d_band_centre_of_the_bonded_atoms_when_clean_eV": 1.44, "largest_move_of_a_slab_atom_Å": 0.15, "wavenumbers_cm-1": "165i 36 61 73 85 99 110 150 154 155 163 270 284 358 363 1108 1587 1589 3241 3358 3419", "structure_Å": "Hf1 0.00 0.00 2.00; Cl2 -2.10 1.14 2.63; Cl3 2.17 -1.00 2.62; N4 1.21 2.43 2.97; H5 0.49 2.83 3.58; H6 1.61 3.22 2.43; H7 1.97 2.08 3.56; Hf(s) 1.02 2.04 -0.06; Hf(s) 2.06 -1.06 -0.05; Hf(s) -2.09 1.01 -0.05; Hf(s) -1.06 -2.11 0.00; N(s) -0.02 -0.04 -0.05"}}, "run_times": ["a search for a fragment's poses with the learned potential PET-MAD (87 atoms): 412 s on 16 vCPUs (AMD EPYC).", "a search for a step's saddles with the learned potential PET-MAD (87 atoms): 1,072 s on 16 vCPUs (Intel Xeon).", "rev-vdW-DF2 search for a saddle and its ends in our DFT code, with the learned potential PET-MAD choosing the steps (87 atoms): 479 s on 16 vCPUs (AMD EPYC).", "rev-vdW-DF2 relaxation of a slab in our DFT code (80 atoms): 41 s on 16 vCPUs (AMD EPYC).", "rev-vdW-DF2 single point on a slab in our DFT code, with a search for lower electronic states, 3 runs (80 to 87 atoms): 50 to 641 s each on 16 vCPUs (AMD EPYC, Intel Xeon).", "r²SCAN+rVV10 single point on a slab in our DFT code, with a search for lower electronic states, 2 runs (80 to 87 atoms): 185 to 198 s each on 16 vCPUs (AMD EPYC).", "optB88-vdW single point on a slab in our DFT code, with a search for lower electronic states, 2 runs (80 to 87 atoms): 68 to 147 s each on 16 vCPUs (AMD EPYC, Intel Xeon).", "RPBE single point on a slab in our DFT code, with a search for lower electronic states, 2 runs (80 to 87 atoms): 57 to 60 s each on 16 vCPUs (AMD EPYC).", "searches for saddles and their ends with a learned potential, and not DFT (87 atoms): 31 s on one shared H100.", "rev-vdW-DF2 force constants of an adsorbate by finite differences in our DFT code, 2 runs (87 atoms): 420 to 547 s each on 16 vCPUs (AMD EPYC)."]}